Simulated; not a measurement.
{"fragment": "Ni(CH3NC(CH3)NCH2)", "formula": "NiC4H8N2", "face": "NiSi(111)", "about": "Part of a network of reactions for the thermal atomic layer deposition of NiSi on itself. The slab was cut from the crystal at rev-vdW-DF2's lattice (a = 5.156, b = 3.364, c = 5.600 Å), and is 8.2 Å thick, with its lowest 57% of atoms held and Ni and Si outermost. In rev-vdW-DF2 it had the lowest surface energy, by only 1 to 3%, of 39 endings of 9 low-index faces that aren't polar, each in its smallest cell, at chemical potentials midway between those of the film's equilibria with its two neighbouring solids. In rev-vdW-DF2's tests of this slab with Cl, CO and an adatom, a finer k-mesh than the energies' moved an energy of adsorption by up to 0.01 eV (0.8%), a wider cell (where the site was the same) by 0.009 eV (0.7%), and more held layers by 0.03 eV (2.3%), where the percentages are of those energies' mean size.", "method": "Plane-wave PAW DFT. rev-vdW-DF2 made the structures and vibrations, from starts that learned potentials proposed, and r²SCAN+rVV10, optB88-vdW and RPBE are single points on those structures. optB88-vdW is close kin to rev-vdW-DF2, so their agreement shows little, and RPBE has no dispersion, so it binds large fragments too weakly. A star marks what is adsorbed. Each fragment is alone in its cell on a clean face, where a film that grows is crowded and rough. Energies are electronic, with no zero-point energy unless they say so. The slab is Ni42Si48, with its lowest 51 atoms held, in a cell of 1.16 nm² by 27.5 Å, with a dipole correction. Its k-mesh is 2×2 shifted for structures and 3×3 shifted for energies, which are extrapolated from a Gaussian smearing of 0.2 eV. Each energy had a search for lower electronic states. rev-vdW-DF2's also tested for a magnet, and the other methods have spin only where it found one. Free molecules and solids were relaxed in rev-vdW-DF2 too, in cells and meshes of their own, and each method has one cutoff for them and the slab. Atoms count as bonded within 1.22 times the sum of their covalent radii plus 0.1 Å, and hollows of different stacking aren't told apart. Wavenumbers are with the slab held still, so by the reduced mass the stretch of a bond to one of its atoms is too low, by up to about half where that atom is much the lighter.", "search": "The learned potential PET-MAD relaxed 112 starts, which were made by docking it at random sites. It then tried 96 changes to the lowest. Another learned potential relaxed 144 more starts. DFT relaxed 2 of the proposed structures.", "known_errors": ["Against 9 binding energies of H, O and small molecules on Ru, Rh and Ir, derived from measurements, the mean absolute error was 0.33 eV (29% of the mean size) in rev-vdW-DF2, 0.49 (43%) in r²SCAN+rVV10, 0.33 (29%) in optB88-vdW and 0.29 (25%) in RPBE. In rev-vdW-DF2, all of them were too strong. RPBE's error is mostly that of NH₃ and two alkanes, which it binds too weakly or not at all. In rev-vdW-DF2, 7 differences between them of over 0.2 eV (0.61 on average) were 25% off, and 100% had the right sign. So rev-vdW-DF2 missed our pass mark (0.2 eV and 25%, with differences under 50% off and 85% right in sign). Trends between faces are barely tested. No measured case had a halogen, a precursor or a large ligand, or was on Mo or a compound.", "In all 26 whole reactions that were checked against tabulated enthalpies (of metal halides, carbonyls and RuO₄), all four methods put the way from the gaseous precursor to the film too far uphill, by a mean 1.6 to 1.9 eV a molecule (47% to 57% of the mean size). Their spread doesn't show this error, and how it's shared among the steps is unknown.", "A random 75 early fragments were searched again, about three times as hard and from another seed. In rev-vdW-DF2 that found a state over 0.1 eV lower (3% of a mean formation energy) in 6 of them, by at most 0.8 eV. The larger ones among them had had about 50 to 65 starts on PET-MAD, where later ones have 112."], "first_starts_that_became_something_else_on_PET-MAD": {"Ni* + CH3NC(CH3)NCH2*": 1}, "formation_energy_eV": {"reaction": "Ni(solid) + 4 CH4(g) + 2 NH3(g) → Ni(CH3NC(CH3)NCH2)* + 7 H2(g)", "rev-vdW-DF2": 2.17, "r²SCAN+rVV10": 2.52, "optB88-vdW": 2.03, "RPBE": 3.94, "range": "1.91 eV, 72% of their mean size (0.49 eV without RPBE)", "signs": "agree"}, "in_rev-vdW-DF2": {"bonded": "Ni to 2 Ni and 3 Si; C to 1 Si; N to 1 Si", "bonds_to_the_slab_Å": {"Ni1–Si(s)": [2.2, 2.2, 2.24], "Ni1–Ni(s)": [2.57, 2.62], "C2–Si(s)": [1.95], "N5–Si(s)": [1.82]}, "own_bonds_Å": {"C2–N5": 1.47, "N5–C6": 1.35, "C6–C7": 1.5, "Ni1–N11": 1.9, "C6–N11": 1.33, "N11–C12": 1.46}, "bader_charge_e": -1.5, "bader_charges_e": {"Ni1": -0.24, "C2": -0.28, "N5": -1.41, "C6": 1.01, "C7": 0.02, "N11": -1.1, "C12": 0.34}, "work_function_eV": {"clean": 4.92, "with_it": 3.78}, "d_band_centre_of_the_bonded_atoms_when_clean_eV": -2.12, "largest_move_of_a_slab_atom_Å": 0.71, "poses_and_their_eV_above_it_on_the_structures_mesh": [["Ni to 2 Ni and 3 Si; C to 1 Si; N to 1 Si", 0.0], ["Ni to 2 Ni and 3 Si; C to 1 Si; N to 1 Si", 0.34]], "structure_Å": "Ni1 0.00 0.00 0.87; C2 -0.57 -4.27 1.82; H3 -1.60 -4.58 2.08; H4 0.13 -4.71 2.55; N5 -0.44 -2.81 1.77; C6 -0.71 -1.96 2.79; C7 -1.19 -2.47 4.11; H8 -1.20 -3.56 4.14; H9 -0.55 -2.10 4.93; H10 -2.21 -2.10 4.31; N11 -0.56 -0.66 2.55; C12 -0.90 0.31 3.59; H13 -0.67 1.31 3.23; H14 -0.32 0.14 4.52; H15 -1.97 0.27 3.85; Ni(s) 0.20 0.42 -1.66; Si(s) -1.75 0.60 -0.32; Si(s) 0.08 -2.09 0.18; Ni(s) 2.15 -0.98 -0.25; Si(s) 1.59 1.32 0.03; Si(s) -0.12 -4.92 0.04"}, "run_times": ["a search for a fragment's poses with the learned potential PET-MAD (105 atoms): 820 s on 16 vCPUs (AMD EPYC).", "relaxations with a learned potential, and not DFT (105 atoms): 28 s on one shared H100.", "rev-vdW-DF2 relaxation of a slab, 3 runs (90 to 105 atoms): 40 to 782 s each on 16 vCPUs (AMD EPYC, Intel Xeon).", "rev-vdW-DF2 single point on a slab, with a search for lower electronic states, 3 runs (90 to 105 atoms): 25 to 341 s each on 16 vCPUs (AMD EPYC).", "r²SCAN+rVV10 single point on a slab, with a search for lower electronic states, 2 runs (90 to 105 atoms): 137 to 171 s each on 16 vCPUs (AMD EPYC).", "optB88-vdW single point on a slab, with a search for lower electronic states, 2 runs (90 to 105 atoms): 38 to 242 s each on 16 vCPUs (AMD EPYC, Intel Xeon).", "RPBE single point on a slab, with a search for lower electronic states, 2 runs (90 to 105 atoms): 40 to 50 s each on 16 vCPUs (AMD EPYC).", "rev-vdW-DF2 force constants of an adsorbate by finite differences in the DFT code, 3 runs (105 atoms): 511 to 1,023 s each on 16 vCPUs (AMD EPYC, Intel Xeon)."]}